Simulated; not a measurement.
{"formula": "CdZnO2", "space_group": "Pna2_1", "property": "point defect", "of": {"defect": "Li on Cd's site"}, "method": {"name": "r²SCAN supercell at one k-point, searched from several starting structures in PBEsol, relaxed in VASP, given its energies by single points in our DFT code, corrected for its size, and set against HSE06's band edges", "program": "VASP 6.6.1 for the supercells' structures, with our DFT code for their energies, our DFT code for the band edges and the permittivity, and pydefect 0.10.1 for the correction", "known_error": "Twenty-four acceptors' levels were 0.26 eV from measured ones on average, and mostly too deep; formation energies were 0.5 eV off for Schottky and Frenkel pairs, nearly all in halides, and a like calculation of neutral oxygen vacancies was 0.8 eV off. All those tests but the oxygen vacancies' had VASP's energies for the supercells, and not our DFT code's. The cells weren't relaxed again in our DFT code, which would usually change the energies only slightly."}, "notes": ["O₂ is taken as no richer than at 1000 K and 1 bar, and all else is at 0 K.", "This Li has no valence electron left to give once the defect's charge is −1, so at +1 the further holes are on the host's atoms. Only the nearest neighbours are listed, so longer bonds may be left out.", "The remaining notes are on the crystal's structure and ground state.", "The gap of an oxide of Zn, Cd, In or tetravalent Sn in r²SCAN is often half the real one."], "caution": "Some of these results are doubtful; see the notes after them.", "values": {"host_band_gap_eV": 1.6, "stable_charges": null, "transition_levels": [{"charges": "+1/-1", "above_valence_band_eV": null, "below_conduction_band_eV": null}], "formation_energy_with_fermi_level_at_valence_band_top_eV": {"+1": null, "-1": 2.09}, "formation_energy_with_fermi_level_in_mid_gap_eV": 1.29, "growth_for_these_energies": {"favours_the_defect": "most", "chemical_potentials_from_elements_at_0_K_eV": {"Li": -2.47, "Cd": -1.41}, "in_equilibrium_with": ["the phases into which the crystal would decompose, in its place", "O₂ gas at 1000 K and 1 bar", "solid CdO from the Materials Project", "solid ZnO from the Materials Project", "solid Li₁₀Zn₄O₉ from the Materials Project"]}}, "structure": {"cell": {"a": 5.896, "b": 6.891, "c": 5.452}, "sites": [["Cd", "4a", 0.0898, 0.1229, 0], ["Zn", "4a", 0.0765, 0.6266, 0.0028], ["O", "4a", 0.0614, 0.6076, 0.3634], ["O", "4a", 0.1004, 0.1423, 0.4069]], "relaxed_in": "r²SCAN", "starting_structure": "a calculated one from the Alexandria database"}, "ground_state": {"method": "r²SCAN", "program": "our DFT code", "energy_above_hull_meV_per_atom": 41, "magnetic_order": "none"}, "notes_on_the_results": {"notes": ["Charges from +1 to −1 were calculated, in a supercell of 64 atoms whose images lie 10.6 Å apart. There, at one mean-value k-point, away from Γ, VASP relaxed ten defect structures with PBEsol, and then, with r²SCAN, the best at each charge that the defect held. A relaxation stops, often at its first step in the second functional, once it is predicted to gain under 4 meV more in the first or 8 meV in the second, and that gain is counted. One that runs out of steps may have up to 50 meV left. The size correction (after Kumagai and Oba) uses a static permittivity of 10.1 to 11.1 by axis, from our DFT code's perturbation theory with r²SCAN. That functional gives this crystal a direct gap of only 0.48 eV, so the permittivity is a rough one, from a coarse k-mesh that avoids the points of high symmetry.", "Aligned by the mean electrostatic potential, HSE06's valence-band top lies 0.81 eV below r²SCAN's, and its conduction-band bottom 0.32 eV above r²SCAN's, whose gap is 0.47 eV with the supercell's settings. Unless it is said below, a deep level stays put while those edges move, so its depth changes by that edge's shift.", "The formation energies and levels are from single points in our DFT code with r²SCAN, at the same k-point, on the structures that VASP relaxed: the perfect cell's and the defect's at charges of +1 and −1, and also as the trapped hole distorts it. The elements' energies are our DFT code's too, as the chemical potentials are. The structures, the spins, the orbitals that decide which states count and the relaxation that follows a capture are VASP's. So are r²SCAN's own gap and band edges above.", "At a charge of −1, it has 4 O at 2.04 to 2.09 Å, where Cd had 4 O at 2.19 to 2.22 Å. At a charge of +1, it has 4 O at 1.91 to 2.05 Å, where Cd had 4 O at 2.19 to 2.22 Å, and lies 0.3 Å off the site, and one O atom has moved 1.3 Å off its site, and two O have formed a bond of 1.54 Å.", "These energies put the crystal 41 meV per atom above its competing phases of other formulas, so it is taken as level with them, which narrows the chemical potentials' range or fixes them.", "The following capture's numbers are only for information, and aren't settled, since one of its two states is never stable. At a charge of 0 the defect can capture an electron from the conduction-band bottom, which frees 1.45 eV. The atoms then move, and give 0.72 eV to phonons, so the emission peaks at 0.73 eV. Of that relaxation, 0.20 eV is the correction for the cell's size, mostly for the ions' polarisation beyond it. The motion and its forces are only those within the cell. By the forces that set off that motion, the phonons' mean energy is 39 meV, and so the Huang–Rhys factor is 18. That makes the band 0.39 eV wide at half its height in the cold, and 0.49 eV at 300 K. The two states' parabolas cross 0.19 eV up, which is the classical barrier to capture without light. Any error in HSE06's gap passes into these energies. This capture is at the level (0/−1), 0.16 eV above the valence-band top and 1.45 eV below the conduction-band bottom. That isn't among the levels above, since the state at a charge of 0 misses being stable by 0.01 eV where it comes nearest. In that state the hole traps itself. 48% of its orbital is on one O. The O's 2 bonds to Zn, of 1.94 Å, lengthen by 0.12 Å, its bond to Li, of 2.05 Å, lengthens by 0.19 Å, and its bond to Cd, of 2.17 Å, lengthens by 0.19 Å.", "With the Fermi level at the valence-band top, the formation energy is 1.94 eV at a charge of 0. By these runs that charge is never stable.", "With two or more holes, this defect may have a lower structure than the search found, since two O atoms can then bond, and not every pair was tried. So the values that this is likeliest to change aren't given, and the others are for the structures that were found.", "The remaining notes are on the crystal's structure and ground state.", "Learned potentials relaxed some other structures of this formula and put them higher, and DFT didn't calculate them, so one may still be lower."]}, "run_times": {"this_property": ["Our DFT code, r²SCAN single point (16 atoms, 48 k-points): 11 s on 4 vCPUs (AMD EPYC).", "Our DFT code, HSE06 single point (16 atoms, 90 k-points): 1.8 min on 16 vCPUs (AMD EPYC).", "Our DFT code, r²SCAN single point with band energies (16 atoms, 108 k-points, bands at 4 k-points): 20 s on 4 vCPUs (AMD EPYC).", "Our DFT code, r²SCAN DFPT permittivity and Born charges with their ground state (16 atoms, 32 k-points): 2.6 min on 16 vCPUs (AMD EPYC).", "Our DFT code, r²SCAN DFPT Γ-point phonons with their ground state (16 atoms, 32 k-points): 14 min on 16 vCPUs (AMD EPYC).", "pydefect, finite-size charge corrections, 14 runs: 2 to 3 s each on 4 vCPUs, summing to 30 s.", "Our DFT code, r²SCAN single point, 4 runs (64 atoms, 1 k-point): from 25 s to 50 s (charged cell) on 4 vCPUs (Intel Xeon), summing to 2.7 min.", "Our DFT code, r²SCAN single point with band energies (16 atoms, 108 k-points, bands at 14 k-points): 60 s on 4 vCPUs (Intel Xeon).", "Its runs, timed or not, include those on the perfect crystal, and any on an element, but not those behind its hull of competing phases."]}}